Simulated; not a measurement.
{"formula": "SrZrGeO5", "space_group": "C2/c", "property": "elastic stiffness", "method": {"name": "r²SCAN, from the stresses under strains of about 1% with the atoms relaxed, at 0 K", "program": "dft", "known_error": "In our tests of r²SCAN on semiconductors and insulators without moments, the bulk modulus was typically 6% from the measured one (167 crystals), and the shear modulus 4%, mostly too high (57)."}, "notes": ["The constants are the independent ones, in Voigt's notation, with x along a and y in the plane of a and b.", "The first three moduli are a polycrystal's, as Hill's means of Reuss's and Voigt's bounds, and they give the sound speeds and the Debye temperature. The hydrostatic bulk modulus is a single crystal's, in the limit of zero pressure. The minimum conductivity is Cahill's estimate of what vibrations alone would carry in the same solid fully disordered, at high temperature, and isn't the crystal's.", "An elastically stable crystal can still have unstable vibrations.", "The remaining notes are on the crystal's structure and ground state.", "The gap in r²SCAN is typically 20 to 30% too narrow, by our tests."], "caution": "Some of these results are doubtful; see the notes after them.", "values": {"bulk_modulus_GPa": 107, "shear_modulus_GPa": 46.8, "young_modulus_GPa": 122, "poisson_ratio": 0.31, "elastically_stable": true, "elastic_constants_GPa": {"C11": 164, "C12": 66.0, "C13": 54.4, "C22": 263, "C23": 79.3, "C33": 186, "C44": 34.4, "C55": 77.9, "C66": 43.5, "C15": 45.6, "C25": 6.5, "C35": -16.8, "C46": 25.4}, "density_g_per_cm3": 4.87, "hydrostatic_bulk_modulus_GPa": 102, "bulk_modulus_bounds_GPa": [102, 112], "shear_modulus_bounds_GPa": [34.8, 58.7], "universal_anisotropy_index": 3.5, "bulk_over_shear_modulus": 2.3, "young_moduli_along_x_y_z_GPa": [109, 217, 141], "linear_compressibilities_along_x_y_z_per_TPa": [5.18, 1.69, 2.91], "longitudinal_sound_speed_km_per_s": 5.91, "transverse_sound_speed_km_per_s": 3.1, "mean_sound_speed_km_per_s": 3.47, "debye_temperature_K": 427, "minimum_lattice_thermal_conductivity_W_per_m_K": 1.2}, "structure": {"cell": {"a": 6.985, "b": 9.364, "c": 7.526, "beta": 113.27}, "sites": [["Sr", "4e", 0, 0.3311, 0.25], ["Zr", "4a", 0, 0, 0], ["Ge", "4e", 0, 0.6822, 0.25], ["O", "4e", 0, 0.0754, 0.25], ["O", "8f", 0.1017, 0.2104, 0.6155], ["O", "8f", 0.184, 0.4344, 0.9128]], "relaxed_in": "r²SCAN", "starting_structure": "a calculated one from the Alexandria database"}, "ground_state": {"method": "r²SCAN", "program": "dft", "energy_above_hull_meV_per_atom": 0, "magnetic_order": "none"}, "notes_on_the_results": {"notes": ["The crystal is so anisotropic that its polycrystal's shear modulus, and what follows from that, is only a rough guide."]}, "run_times": {"this_property": ["r²SCAN relaxation in a fixed cell for the elastic constants, 4 runs (16 atoms, 84 k-points): from 10 s to 15 s (both of those: 5 steps) on 16 vCPUs (AMD EPYC), summing to 52 s.", "r²SCAN relaxation in a fixed cell for the elastic constants, 5 runs (16 atoms, 84 k-points): from 10 s (1 step) to 3.8 min (6 steps) on 4 vCPUs, summing to 6.0 min.", "Together these used 38 vCPU-minutes."]}}